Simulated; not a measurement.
{"formula": "RbBrF6", "space_group": "R-3m", "property": "infrared spectrum", "method": {"name": "r²SCAN, from the harmonic vibrations at Γ and the Born charges", "program": "dft", "known_error": "In our tests of r²SCAN on 200 measured infrared and Raman lines of 41 crystals, half of the frequencies were within 1.6% and nine in ten within 7%, soft ones worst, but no intensity was compared with a measurement."}, "notes": ["By symmetry, the optical modes are 2A1g + 3Eg, seen in Raman spectra alone; 3A2u + 4Eu, seen in infrared spectra alone; and A1u + A2g, seen in neither.", "Only a few kinds of bond are examined in naming a mode's motion, so it may also stretch others.", "The lines are at their harmonic, transverse frequencies, and a negative one is imaginary. Stability away from Γ wasn't calculated. Intensities are areas, averaged over directions and for a mole of the formula as it's written. A relative one has the largest as 100, and is null where symmetry forbids the line. Brackets give the direction of the field that is absorbed. Only the main shares of the kinetic energy are given.", "The remaining notes are on the crystal's structure and ground state.", "The gap of a halide in r²SCAN is typically 25 to 35% too narrow, by our tests."], "caution": "Some of these results are doubtful; see the notes after them.", "structure": {"cell": {"a": 7.761, "c": 7.575}, "sites": [["Rb", "3a", 0, 0, 0], ["Br", "3b", 0, 0, 0.5], ["F", "18h", 0.1127, 0.8873, 0.6469]], "relaxed_in": "r²SCAN", "starting_structure": "a calculated one from the Materials Cloud three-dimensional crystals database, as copied in the data set Massive Atomic Diversity"}, "values": {"infrared_active_lines": 7, "strongest_line_cm-1": null, "as_calculated_for_the_unstable_structure": {"strongest_line_cm-1": 491, "its_intensity_km_per_mol": 1399, "total_intensity_km_per_mol": 2382, "highest_polar_longitudinal_frequency_cm-1": 600, "lines": [{"frequency_cm-1": -39, "symmetry": "A2g", "relative_intensity": null, "raman_active": false, "kinetic_energy": "F 100%", "motion": "turns BrF₆ groups"}, {"frequency_cm-1": 74, "symmetry": "Eu (⊥ c)", "relative_intensity": 6, "raman_active": false, "kinetic_energy": "Rb 68%, F 19%"}, {"frequency_cm-1": 77, "symmetry": "Eg", "relative_intensity": null, "raman_active": true, "kinetic_energy": "F 100%", "motion": "turns BrF₆ groups"}, {"frequency_cm-1": 86, "symmetry": "A2u (∥ c)", "relative_intensity": 4, "raman_active": false, "kinetic_energy": "Rb 69%, F 20%"}, {"frequency_cm-1": 144, "symmetry": "Eu (⊥ c)", "relative_intensity": 1, "raman_active": false, "kinetic_energy": "F 93%", "motion": "bends BrF₆ groups"}, {"frequency_cm-1": 177, "symmetry": "A1u", "relative_intensity": null, "raman_active": false, "kinetic_energy": "F 100%", "motion": "bends BrF₆ groups"}, {"frequency_cm-1": 191, "symmetry": "Eu (⊥ c)", "relative_intensity": 0, "raman_active": false, "kinetic_energy": "F 95%", "motion": "bends BrF₆ groups"}, {"frequency_cm-1": 200, "symmetry": "A2u (∥ c)", "relative_intensity": 1, "raman_active": false, "kinetic_energy": "F 92%", "motion": "bends BrF₆ groups"}, {"frequency_cm-1": 241, "symmetry": "Eg", "relative_intensity": null, "raman_active": true, "kinetic_energy": "F 100%", "motion": "bends BrF₆ groups"}, {"frequency_cm-1": 242, "symmetry": "A1g", "relative_intensity": null, "raman_active": true, "kinetic_energy": "F 100%", "motion": "bends BrF₆ groups"}, {"frequency_cm-1": 429, "symmetry": "Eg", "relative_intensity": null, "raman_active": true, "kinetic_energy": "F 100%", "motion": "stretches Br–F antisymmetrically"}, {"frequency_cm-1": 473, "symmetry": "A2u (∥ c)", "relative_intensity": 58, "raman_active": false, "kinetic_energy": "Br 53%, F 47%", "motion": "stretches Br–F antisymmetrically"}, {"frequency_cm-1": 491, "symmetry": "Eu (⊥ c)", "relative_intensity": 100, "raman_active": false, "kinetic_energy": "F 53%, Br 47%", "motion": "stretches Br–F antisymmetrically"}, {"frequency_cm-1": 563, "symmetry": "A1g", "relative_intensity": null, "raman_active": true, "kinetic_energy": "F 100%", "motion": "stretches Br–F symmetrically"}]}}, "ground_state": {"method": "r²SCAN", "program": "dft", "energy_above_hull_meV_per_atom": 0, "magnetic_order": "none"}, "notes_on_the_results": {"notes": ["No line or strength counts as a value, since the structure is unstable.", "The Born charges, as means over directions and each element's atoms, are 1.36 for Rb, 4.47 for Br and −0.97 for F. A line's dipole needn't follow from the mean Born charges, since their principal values run from −2.21 to −0.32 for F.", "An imaginary frequency means that in r²SCAN the crystal would distort along that vibration. Moving the atoms along the vibration at 39i cm⁻¹ would lower the space group to R-3."]}, "run_times": {"this_property": ["r²SCAN DFPT Γ-point phonons, permittivity and Born charges with their ground state (8 atoms, 108 k-points, further k-points of its own for the field's response): 13 s on 16 vCPUs (AMD EPYC)."]}}